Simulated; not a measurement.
{"formula": "Hf3MnRu2", "space_group": "P4/mmm", "property": "magnetocrystalline anisotropy and orbital moments", "method": {"name": "r²SCAN with spin–orbit coupling, in the projected form, by second variation, summed by tetrahedra", "program": "dft", "known_error": "On 20 ferromagnetic metals in our tests, given their measured structures and orders, it had the measured easy direction for 16 and the anisotropy constant within a factor of two for 10, but another order can reverse its sign. r²SCAN has no unique form for spins that can tilt. On 60 random magnets with small cells, in the DFT code but with smearing, older PAW data and coarser k-meshes, the spin–orbit part in its multicollinear form, which we trust less, differed from the projected form's by a median of 21%, and had the other sign for 6. In the projected form, second variation came within 10% of self-consistent runs for 56 of the 58 of those that had both."}, "notes": ["With so heavy an element, second variation can be a third off a self-consistent result.", "The anisotropy is for 0 K, and includes the dipolar energy. We haven't tested the orbital moments against measurements.", "An element's sites are numbered as they come in the structure.", "The remaining notes are on the crystal's structure and ground state.", "r²SCAN can give a metal moments that are too large, or that the real one lacks, and can choose the wrong order."], "values": {"anisotropy_constant_MJ_per_m3": -0.59, "anisotropy_energy_meV_per_magnetic_atom": -0.38, "easy_plane_at_right_angles_to": "c", "direction_is_clear_of_the_k_point_error": true, "orbital_moments_μB": {"spins along c": {"Hf2": -0.027, "Mn": -0.015, "Ru": -0.003}, "spins along a": {"Hf2": -0.037, "Mn": -0.013, "Ru": -0.003}}}, "structure": {"cell": {"a": 3.222, "c": 9.752}, "sites": [["Hf", "1a", 0, 0, 0], ["Hf", "2g", 0, 0, 0.331], ["Mn", "1d", 0.5, 0.5, 0.5], ["Ru", "2h", 0.5, 0.5, 0.1651]], "relaxed_in": "r²SCAN", "starting_structure": "a calculated one from the Alexandria database"}, "ground_state": {"method": "r²SCAN", "program": "dft", "energy_above_hull_meV_per_atom": 49, "magnetic_order": "antiferromagnetic"}, "notes_on_the_results": {"notes": ["In the calculated order, spins are parallel out to 9.67 Å, and opposed in all of the Mn–Mn pairs at 9.75 Å and in none at 10.19 Å. The real crystal's pattern can be another.", "Spin–orbit coupling is added to the collinear state by second variation. In r²SCAN the spin moments within atomic spheres are Hf2 ±0.29, Mn ±2.72, Ru ±0.03 μB.", "The spins lie in the plane at right angles to c. Along c they cost 0.376 meV per magnetic atom more, so K = −0.59 MJ/m³, to within about 0.07 from the k-points and how they are summed.", "In meV per magnetic atom, the energy along a less that along c is made of −0.293 from spin–orbit coupling in second variation with smearing, −0.036 from removing the smearing and −0.047 from the dipolar fields between the atoms (without a sample's shape). Half the change in each element's spin–orbit energy is Hf +0.223, Mn −0.198, Ru −0.327. That splits what two elements cause together equally between them, and would add up to the first part if second order were exact.", "Orbital moments are means over a site's atoms, projected on orthogonalised (Löwdin) atomic orbitals, in second variation, and positive where parallel to the atom's spin.", "The dipolar part is summed over the spin density of the run without spin–orbit coupling. It leaves out each atom's field on itself, taking an atom to be all the points that lie nearest to it. With touching spheres as the atoms, it would be −0.044 meV per magnetic atom, in place of −0.047.", "In its projected form, r²SCAN sees the spin density only along the direction that is being tested, so a tilt of the spins away from that direction has no exchange field.", "The finest k-mesh has 1,568 points. The directions' energies are summed on it by tetrahedra, which have no smearing but converge more slowly with the k-mesh. The density, the spin and orbital moments and the elements' shares have a Gaussian smearing of 0.1 eV. The PAW data and the cutoff, of 528 eV, are the defaults of the DFT code."]}, "run_times": {"this_property": ["r²SCAN single point (12 atoms, 196 k-points, spin-polarised): 23 s on 8 vCPUs (Intel Xeon).", "NumPy and SciPy, dipolar sum over the spin density: 6 s on 8 vCPUs (Intel Xeon).", "r²SCAN single point with force-theorem magnetic anisotropy, continued from the converged state, 2 runs (12 atoms, 196 k-points, spin-polarised): 60 s and 3.3 min (1,568-point k-mesh for the non-self-consistent bands) on 8 vCPUs (Intel Xeon).", "Together these used 38 vCPU-minutes."]}}